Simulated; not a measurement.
{"material": "amorphous SiO₂/largely crystalline HfO₂ with an oxide layer of 50% Ba and 50% Sc", "family": "dipole layers between amorphous silica and largely crystalline hafnia", "design": {"dopant": "Sc", "codopant": "Ba", "share": 50}, "added_cations_1e14_per_cm2": {"Ba": 3.63, "Sc": 3.63}, "method": "Learned potentials made this structure. NEP89 quenched the two films, and PET-MAD relaxed them, and then, with every mass set to 25 u, melted the middle of the stack at 5000 K, held it at 3200 K for 4.5 ps, cooled it to 1400 K in 9 ps and then to 100 K, and relaxed it. r²SCAN at 500 eV (PAW, Γ point, dipole correction) then relaxed it for up to 12 steps, towards 0.12 eV/Å. Atoms tagged 0 stayed where the potentials put them, and those tagged 2 moved as one body. The undoped stacks' and crystalline oxides' values were calculated beforehand in the DFT code, with the same PAW files. A threshold shift is the vacuum step of a blank, which is the same stack with a layer of HfO₂, less this stack's.", "check_against_measurements": "This method missed its check: for six elements, differences between mean shifts were 0.32 V off, where 0.25 was allowed and predicting no change gives 0.44. That supports a large change's direction, and not its size. The other quantities are unchecked. No measured shift was compared for Ba. Measured with Sc alone, in other stacks: −0.05 V for a whole film of its oxide, with fixed charge taken out (Adachi et al., ECS Transactions 11(4), 157, 2007).", "limits": "There is no silicon channel, gate metal or fixed charge, and the layer was put at the interface by hand. The potentials have no explicit long-range electrostatics. PET-MAD's energies favour large dipoles more than r²SCAN's do, so it probably exaggerates differences between layers. The slab's free faces can set its gap. The melt's height is fixed by an assumed volume for each oxide, which the added thickness mostly repeats.", "note": "This is one small glass. Its step scatters from glass to glass by 0.6 to 1.2 V, depending on the layer, so only the mean of many is a prediction. A state's shares are as the DFT code divides it among the atoms, and another division would give other shares.", "zero_of_the_shifts": "The blank only adds HfO₂ to HfO₂, which should shift nothing, yet its vacuum step lies 0.26 ± 0.05 V from that of the stack with no layer, for an unknown cause. So the zero of these shifts is unsure by about that much, and those from the blank were mostly more negative than the measured ones.", "threshold_shift_of_all_cells_V": {"mean": -0.88, "standard_error": 0.081, "cells": 128, "mean_from_the_stack_with_no_layer": -0.615}, "r2SCAN": {"vacuum_step_hafnia_less_silica_eV": -0.95, "slab_gap_eV": 4.214, "highest_filled_state_shares": {"O": 0.94, "Si": 0.04, "Hf": 0.0, "Sc": 0.0, "Ba": 0.02}, "lowest_empty_state_shares": {"O": 0.4, "Si": 0.0, "Hf": 0.59, "Sc": 0.01, "Ba": 0.0}, "threshold_shift_V": -0.018, "largest_force_left_eV_per_angstrom": 0.662, "dopants": {"Ba": {"effective_coordination_number": 5.24, "oxygen_bond_angstrom": 2.704, "share_of_its_oxygens_on_Si": 0.36, "share_of_its_oxygens_on_Hf": 0.64}, "Sc": {"effective_coordination_number": 5.1, "oxygen_bond_angstrom": 2.078, "share_of_its_oxygens_on_Si": 0.15, "share_of_its_oxygens_on_Hf": 0.8}}, "Si_O_Si_bridges": 45, "oxygens_on_one_Si": 6, "O_O_bonds": 0}, "structure_from_the_learned_potentials": {"cell_angstrom": [10.5, 10.5, 29.0], "elements": "O O O Si O O Si O O Si Si Si O O Si Si O Si O Si O Si Si Si O O Si O Si O O O Si Si O O Si O O Si O O Si O O O O O O O O O O Si O Si Si O O Si O O O O O O O O Si O O O O Hf Hf O O O O O O O O Hf Hf O O Hf O O O Hf O O O O Hf Hf O O O O Hf O Hf O O O Hf O Hf Hf O O O O O Hf Hf Hf O O O Hf Hf O O Hf O Hf O O O Hf O Hf O O O O Hf O Hf O O O O Sc Ba O Sc O O O Sc Ba Ba O Sc O O Ba", "tags": "011011110011110001000010000011011101011110111101000011001110011110001010212112212221211212111111112222111222212212111221122122111222221121122211111111111111111111", "positions_angstrom": [[9.99, 1.163, 5.238], [6.716, 1.52, 10.631], [4.121, 0.71, 14.605], [6.334, 0.602, 7.028], [10.083, 8.254, 9.216], [7.947, 5.499, 12.544], [6.986, 2.98, 11.377], [0.4, 9.255, 11.318], [8.33, 4.993, 7.731], [7.31, 4.896, 8.995], [10.467, 1.802, 9.153], [4.075, 8.669, 9.544], [8.337, 9.874, 10.522], [0.54, 2.733, 10.353], [10.016, 8.405, 7.619], [2.273, 7.023, 6.848], [2.165, 5.665, 5.95], [7.46, 6.62, 11.543], [5.89, 4.426, 8.315], [10.462, 2.546, 6.028], [2.137, 4.033, 8.02], [7.879, 7.685, 5.805], [4.043, 3.555, 10.865], [8.198, 4.75, 6.114], [9.816, 9.944, 7.118], [5.176, 10.099, 6.476], [4.969, 8.501, 6.698], [7.59, 0.715, 6.01], [4.002, 0.766, 10.815], [7.139, 6.249, 9.962], [8.616, 7.689, 7.243], [3.942, 2.163, 10.022], [1.124, 3.88, 11.356], [9.468, 8.748, 10.628], [2.608, 6.528, 8.374], [7.712, 3.829, 10.156], [9.007, 10.452, 5.793], [2.698, 3.505, 11.834], [3.815, 4.819, 9.907], [7.688, 0.621, 9.729], [2.507, 0.243, 11.266], [3.49, 7.952, 6.254], [4.472, 7.457, 12.35], [8.769, 7.626, 11.522], [8.911, 1.576, 9.371], [4.69, 10.121, 9.932], [8.546, 9.016, 5.042], [0.37, 4.141, 12.738], [6.987, 0.029, 8.393], [0.841, 7.789, 6.898], [8.214, 6.169, 5.271], [1.482, 3.083, 5.667], [4.265, 8.924, 13.164], [4.88, 10.446, 13.447], [6.249, 7.796, 5.96], [5.566, 3.624, 6.916], [2.423, 5.152, 9.169], [6.16, 7.33, 12.368], [0.78, 0.409, 9.267], [2.477, 4.132, 6.435], [10.492, 2.224, 7.61], [7.716, 2.779, 12.77], [4.181, 7.647, 10.768], [2.46, 8.962, 9.366], [5.466, 3.657, 11.606], [5.664, 2.043, 7.228], [4.088, 3.887, 6.288], [4.992, 8.235, 8.287], [1.518, 9.924, 10.28], [6.736, 4.058, 5.867], [1.279, 5.161, 10.323], [9.41, 3.754, 5.684], [3.681, 0.287, 21.945], [9.018, 0.125, 19.776], [2.268, 5.544, 22.43], [2.835, 3.851, 18.304], [0.218, 3.676, 18.882], [8.889, 2.045, 23.909], [8.891, 9.041, 23.91], [2.44, 5.592, 20.294], [1.153, 0.294, 22.144], [6.404, 3.795, 22.145], [0.831, 9.045, 23.956], [6.487, 8.311, 14.732], [10.185, 0.293, 23.537], [10.261, 8.866, 19.672], [7.744, 3.403, 18.168], [2.269, 9.044, 22.43], [5.089, 0.196, 18.214], [8.89, 5.545, 23.912], [2.192, 2.051, 16.477], [8.899, 3.74, 19.688], [8.107, 1.959, 20.311], [7.719, 0.205, 18.262], [8.071, 5.514, 20.23], [2.466, 5.89, 16.464], [3.905, 7.296, 19.862], [3.694, 7.455, 16.553], [8.932, 7.288, 21.952], [3.639, 9.041, 23.903], [8.933, 0.289, 21.953], [0.83, 2.045, 23.957], [1.253, 9.226, 18.336], [5.005, 7.466, 18.065], [1.547, 2.174, 18.353], [6.405, 0.296, 22.144], [3.679, 3.791, 21.946], [1.151, 3.794, 22.142], [4.932, 7.294, 23.531], [5.48, 2.327, 16.685], [7.521, 9.045, 22.437], [2.267, 2.045, 22.429], [7.745, 8.968, 20.23], [6.078, 2.044, 23.958], [4.998, 5.506, 19.739], [10.182, 6.319, 18.317], [0.083, 0.723, 18.679], [4.932, 0.293, 23.53], [10.185, 3.793, 23.536], [9.531, 6.967, 16.304], [2.491, 2.023, 20.27], [1.154, 7.293, 22.143], [6.406, 7.295, 22.146], [3.94, 3.863, 19.936], [4.932, 3.793, 23.53], [6.079, 5.543, 23.958], [7.88, 7.547, 17.961], [6.384, 9.062, 18.37], [5.075, 9.005, 20.06], [7.519, 2.045, 22.436], [3.637, 2.042, 23.9], [3.639, 5.545, 23.901], [0.832, 5.543, 23.956], [10.184, 7.293, 23.536], [2.512, 9.145, 20.306], [8.946, 7.284, 19.656], [3.681, 7.289, 21.945], [5.077, 2.193, 19.854], [0.238, 8.601, 16.741], [8.93, 3.792, 21.953], [7.52, 5.544, 22.438], [6.079, 9.046, 23.958], [3.896, 0.254, 19.881], [0.122, 6.538, 14.624], [5.209, 6.859, 15.328], [3.495, 6.445, 13.054], [2.43, 7.484, 18.414], [9.391, 5.156, 13.806], [2.724, 4.317, 14.505], [8.324, 7.972, 15.075], [3.834, 0.828, 16.542], [4.758, 0.951, 12.203], [6.439, 10.135, 13.761], [8.658, 5.16, 15.678], [6.414, 1.844, 18.377], [7.355, 1.799, 14.988], [1.356, 8.711, 14.143], [6.101, 9.255, 16.356], [1.579, 5.496, 18.37], [2.926, 9.196, 16.183], [2.594, 0.304, 18.301], [6.387, 5.276, 17.226]]}, "structure_after_r2SCAN": {"cell_angstrom": [10.5, 10.5, 29.0], "elements": "O O O Si O O Si O O Si Si Si O O Si Si O Si O Si O Si Si Si O O Si O Si O O O Si Si O O Si O O Si O O Si O O O O O O O O O O Si O Si Si O O Si O O O O O O O O Si O O O O Hf Hf O O O O O O O O Hf Hf O O Hf O O O Hf O O O O Hf Hf O O O O Hf O Hf O O O Hf O Hf Hf O O O O O Hf Hf Hf O O O Hf Hf O O Hf O Hf O O O Hf O Hf O O O O Hf O Hf O O O O Sc Ba O Sc O O O Sc Ba Ba O Sc O O Ba", "tags": "011011110011110001000010000011011101011110111101000011001110011110001010212112212221211212111111112222111222212212111221122122111222221121122211111111111111111111", "positions_angstrom": [[9.99, 1.163, 5.238], [6.744, 1.462, 10.598], [5.381, 0.393, 14.71], [6.334, 0.602, 7.028], [10.144, 8.24, 9.202], [8.151, 5.379, 12.479], [7.03, 2.92, 11.338], [0.442, 9.312, 11.297], [8.33, 4.993, 7.731], [7.31, 4.896, 8.995], [10.53, 1.764, 9.143], [4.157, 8.596, 9.619], [8.33, 9.759, 10.489], [0.582, 2.727, 10.318], [10.016, 8.405, 7.619], [2.273, 7.023, 6.848], [2.165, 5.665, 5.95], [7.67, 6.505, 11.485], [5.89, 4.426, 8.315], [10.462, 2.546, 6.028], [2.137, 4.033, 8.02], [7.879, 7.685, 5.805], [4.109, 3.49, 10.813], [8.198, 4.75, 6.114], [9.816, 9.944, 7.118], [5.176, 10.099, 6.476], [4.969, 8.501, 6.698], [7.59, 0.715, 6.01], [4.128, 0.693, 10.918], [7.261, 6.246, 9.919], [8.616, 7.689, 7.243], [4.047, 2.052, 10.052], [1.194, 3.851, 11.317], [9.547, 8.728, 10.619], [2.608, 6.528, 8.374], [7.723, 3.783, 10.106], [9.007, 10.452, 5.793], [2.763, 3.446, 11.77], [3.854, 4.742, 9.846], [7.726, 0.552, 9.73], [2.6, 0.226, 11.329], [3.49, 7.952, 6.254], [4.764, 7.389, 12.344], [8.967, 7.534, 11.507], [8.999, 1.46, 9.424], [4.815, 10.0, 10.096], [8.546, 9.016, 5.042], [0.48, 4.12, 12.703], [6.987, 0.029, 8.393], [0.841, 7.789, 6.898], [8.214, 6.169, 5.271], [1.482, 3.083, 5.667], [4.59, 8.894, 13.039], [5.504, 10.236, 13.272], [6.249, 7.796, 5.96], [5.566, 3.624, 6.916], [2.456, 5.145, 9.159], [6.408, 7.231, 12.261], [0.932, 0.422, 9.239], [2.477, 4.132, 6.435], [10.492, 2.224, 7.61], [7.771, 2.652, 12.697], [4.303, 7.499, 10.78], [2.552, 8.927, 9.461], [5.525, 3.628, 11.56], [5.664, 2.043, 7.228], [4.088, 3.887, 6.288], [4.992, 8.235, 8.287], [1.613, 9.947, 10.307], [6.736, 4.058, 5.867], [1.338, 5.163, 10.332], [9.41, 3.754, 5.684], [4.724, 0.059, 21.718], [10.026, -0.121, 19.556], [3.312, 5.316, 22.203], [3.792, 3.598, 18.13], [1.144, 3.469, 18.674], [9.932, 1.817, 23.682], [9.934, 8.813, 23.684], [3.444, 5.36, 20.076], [2.196, 0.066, 21.918], [7.448, 3.567, 21.918], [1.874, 8.817, 23.73], [7.408, 8.118, 14.397], [11.228, 0.065, 23.31], [11.246, 8.619, 19.392], [8.615, 3.28, 17.991], [3.312, 8.816, 22.203], [6.082, -0.02, 17.926], [9.933, 5.317, 23.685], [2.984, 1.926, 16.276], [9.821, 3.558, 19.465], [9.093, 1.739, 20.062], [8.707, -0.005, 18.072], [9.038, 5.315, 20.07], [3.471, 5.57, 16.345], [4.861, 7.114, 19.587], [4.463, 7.257, 16.268], [9.976, 7.06, 21.725], [4.682, 8.814, 23.676], [9.976, 0.061, 21.727], [1.874, 1.817, 23.731], [2.224, 9.053, 17.969], [5.855, 7.388, 17.711], [2.457, 1.974, 18.199], [7.448, 0.068, 21.917], [4.723, 3.563, 21.72], [2.195, 3.566, 21.915], [5.976, 7.066, 23.305], [6.33, 2.275, 16.646], [8.564, 8.817, 22.21], [3.31, 1.817, 22.202], [8.738, 8.75, 20.008], [7.122, 1.816, 23.731], [5.944, 5.319, 19.416], [11.091, 6.046, 18.124], [1.055, 0.469, 18.419], [5.975, 0.065, 23.303], [11.228, 3.565, 23.309], [10.31, 6.718, 16.293], [3.468, 1.818, 20.077], [2.197, 7.065, 21.917], [7.449, 7.067, 21.92], [4.939, 3.643, 19.715], [5.976, 3.566, 23.304], [7.122, 5.315, 23.732], [8.797, 7.296, 17.777], [7.38, 8.857, 18.078], [6.095, 8.777, 19.8], [8.562, 1.817, 22.21], [4.681, 1.814, 23.673], [4.683, 5.317, 23.674], [1.876, 5.315, 23.729], [11.228, 7.065, 23.309], [3.537, 8.923, 20.059], [9.909, 7.083, 19.495], [4.725, 7.062, 21.718], [6.06, 1.936, 19.679], [0.89, 8.443, 16.554], [9.973, 3.564, 21.727], [8.563, 5.317, 22.212], [7.122, 8.818, 23.731], [4.904, 0.009, 19.652], [0.984, 6.142, 14.736], [6.028, 6.872, 15.056], [3.834, 6.435, 13.18], [3.296, 7.257, 18.196], [9.746, 5.415, 13.736], [2.856, 4.186, 14.416], [9.253, 7.443, 14.506], [4.763, 0.924, 16.477], [4.882, 0.906, 12.315], [7.053, 9.79, 13.219], [9.254, 5.029, 15.597], [7.427, 1.644, 18.244], [7.943, 1.388, 14.758], [1.806, 8.521, 14.06], [7.462, 9.127, 16.019], [2.541, 5.25, 18.199], [3.484, 8.954, 16.116], [3.583, 0.159, 18.101], [6.984, 4.921, 16.88]]}, "run_times": ["melt and quench of 2 cells with the learned potential PET-MAD, 64 runs (162 atoms): 1,989 to 7,762 s each on 4 vCPUs (AMD EPYC, Intel Xeon).", "r²SCAN relaxation, 128 runs (162 atoms): 109 to 644 s each on 16 vCPUs (AMD EPYC, Intel Xeon).", "HSE06 single point, 4 runs (162 atoms): 524 to 730 s each on 16 vCPUs (AMD EPYC)."]}